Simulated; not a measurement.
{"formula": "Ca2VWO6", "space_group": "C2/m", "property": "effective masses", "method": {"name": "r²SCAN+U without spin–orbit coupling or phonons, as the bare bands' conductivity masses, averaged over each edge's carriers at 300 K", "program": "The DFT code and BoltzTraP2 26.3.1"}, "notes": ["A carrier's mass is the harmonic mean over directions.", "The distance to the next band is the least at one k-point, among the states within 0.1 eV of the edge.", "The masses are averaged over magnetic domains.", "Spin–orbit coupling on its heavy atoms can change the masses markedly.", "The moments are held in their order, which a real crystal may have lost at 300 K. Another order, even of nearly the same energy, can halve or double a heavy mass.", "These masses can depend strongly on the U, and with the same U two codes differed by a quarter in one of our tests. Real carriers in such a crystal may hop as small polarons, which are left out.", "The remaining notes are on the crystal's structure and ground state.", "In our tests on oxides, the gap in r²SCAN with a U missed measured ones by 0.5 eV on average, and was about as often too wide as too narrow.", "r²SCAN+U can choose the wrong magnetic order, or give one to a crystal that really has none."], "caution": "Some of these results are doubtful; see the notes after them.", "values": {"electron_mass_mₑ": 1.2, "electron_masses_by_direction_mₑ": {"at 3° from the normal to the bc plane": 0.89, "along b": 1.4, "at 3° from c": 1.5}, "electron_density_of_states_mass_mₑ": 2.1, "effective_density_of_conduction_states_at_300_K_per_cm3": 7.7e+19, "distance_to_the_next_conduction_band_of_its_spin_eV": 0.07, "hole_mass_mₑ": 3.8, "hole_masses_by_direction_mₑ": {"at 10° from c": 3.0, "along b": 3.9, "at 10° from the normal to the bc plane": 4.9}, "hole_density_of_states_mass_mₑ": 8.1, "effective_density_of_valence_states_at_300_K_per_cm3": 5.8e+20, "distance_to_the_next_valence_band_of_its_spin_eV": 0.01}, "structure": {"cell": {"a": 9.476, "b": 5.506, "c": 5.51, "beta": 125.33}, "sites": [["Ca", "4i", 0.25, 0, 0.7329], ["V", "2a", 0, 0, 0], ["W", "2d", 0, 0.5, 0.5], ["O", "4i", 0.2608, 0, 0.1652], ["O", "8j", 0.052, 0.2559, 0.3116]], "relaxed_in": "r²SCAN+U (U = 1 eV on V and 3 eV on W)", "starting_structure": "a calculated one from the Materials Project"}, "ground_state": {"method": "r²SCAN+U", "program": "dft", "energy_above_hull_meV_per_atom": 21, "magnetic_order": "antiferromagnetic"}, "notes_on_the_results": {"notes": ["The magnetic cell is twice as large as the crystal's primitive cell. That folds the bands, so the next band can be the same one, brought from another wavevector.", "The remaining notes are on the crystal's structure and ground state.", "Another structure of this formula, one from the Materials Project in space group P2_1/c, lies 19 meV per atom below the crystal.", "The lowest calculated mixture of competing phases rests on the fitted energy of W, with which that metal's compounds are usually off by 0.1 eV for each of its atoms, and seldom by over 0.3. Alloys and other metal-rich compounds of W are left out in r²SCAN+U, and one of them might lower the mixture."], "on_the_method": {"known_error": "We have no test on magnets or on bands as narrow as its holes', whose masses depend strongly on the functional and the U, and whose real carriers often hop as small polarons."}}, "run_times": {"this_property": ["r²SCAN+U single point with band energies, 5 runs (20 atoms, 168 k-points, spin-polarised): from 59 s (bands at 297 k-points) to 78 s (bands at 320 k-points) on 16 vCPUs (Intel Xeon), summing to 5.4 min.", "BoltzTraP2, band interpolation and Boltzmann transport (20 atoms, 16 bands, 639 irreducible k-points): 13 s on 4 vCPUs (Intel Xeon).", "Together these used 88 vCPU-minutes."]}}